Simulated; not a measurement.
{"formula": "AgBi2InS5", "space_group": "Cmc2_1", "property": "point defect", "of": {"defect": "Sn on In's site"}, "method": {"name": "HSE06 supercell at one k-point, with the atoms held where r²SCAN left them after a search in PBEsol, and corrected for its size", "program": "VASP 6.6.1, with our DFT code for the band gap and the permittivities, and pydefect 0.10.1 for the correction"}, "notes": ["Charges from +1 to −1 were calculated, in a supercell of 54 atoms whose images lie 10.6 Å apart. There, at one mean-value k-point, away from Γ, VASP relaxed eleven defect structures with PBEsol, and then, with r²SCAN, the best at each charge that the defect held. A relaxation stops, often at its first step in the second functional, once it is predicted to gain under 4 meV more in the first or 8 meV in the second, and that gain is counted. One that runs out of steps may have up to 50 meV left. The size correction (after Kumagai and Oba) uses a static permittivity of 16 to 84 by axis.", "Only the nearest neighbours are listed, so longer bonds may be left out.", "The remaining notes are on the crystal's structure and ground state.", "r²SCAN puts Cu's and Ag's filled d levels too high, so such a compound's gap is typically 0.6 to 1.1 eV too narrow, and can close.", "With spin–orbit coupling a gap in r²SCAN is usually too narrow, so it needn't be nearer the real one than the gap without."], "caution": "Some of these results are doubtful; see the notes after them.", "structure": {"cell": {"a": 3.923, "b": 17.691, "c": 12.714}, "sites": [["Ag", "4a", 0, 0.0124, 0], ["Bi", "4a", 0, 0.347, 0.2778], ["Bi", "4a", 0, 0.4047, 0.7338], ["In", "4a", 0, 0.2937, 0.9828], ["S", "4a", 0, 0.0033, 0.6972], ["S", "4a", 0, 0.1453, 0.924], ["S", "4a", 0, 0.2064, 0.329], ["S", "4a", 0, 0.2192, 0.6136], ["S", "4a", 0, 0.4347, 0.9328]], "relaxed_in": "r²SCAN", "starting_structure": "a calculated one from the Alexandria database"}, "values": {"host_band_gap_eV": 1.86, "stable_charges": [1, -1], "transition_levels": [{"charges": "+1/-1", "above_valence_band_eV": 1.07, "below_conduction_band_eV": 0.79}]}, "ground_state": {"method": "r²SCAN", "program": "our DFT code", "energy_above_hull_meV_per_atom": 46, "magnetic_order": "none"}, "notes_on_the_results": {"notes": ["VASP then ran HSE06 on three of the defect's structures and on the perfect cell, with the atoms held. Those are the states that were stable in r²SCAN or might become so, and the hybrid hasn't tested any other charge. The valence-band top is the perfect cell's highest level, moved by r²SCAN's step from its k-point to the true top, and the gap of 1.9 eV is HSE06's by our DFT code. These values leave out spin–orbit coupling, which narrows the ground state's gap by 0.33 eV.", "As the Fermi level rises through the gap, the defect's charge goes from +1 to −1. (+1/−1) lies 1.07 eV above the valence-band top and 0.79 eV below the conduction-band bottom. It takes more than one electron at once (negative U), and there the charge 0 lies 0.14 eV higher.", "Counting from the valence-band top, the study from r²SCAN's energies, in the same gap, has (+1/−1) at 1.08 eV.", "At a charge of +1, it has 6 S at 2.52 to 2.71 Å, where In had 6 S at 2.57 to 2.77 Å. At a charge of −1, it has 6 S at 2.73 to 2.97 Å, where In had 6 S at 2.57 to 2.77 Å.", "Not every starting structure settled in the search for a distortion that traps an electron at a charge of +1, so a lower state at a charge of 0 may have been missed."], "on_the_method": {"known_error": "Twenty donors' levels were 0.13 eV from measured ones on average, but the eight deeper than 0.1 eV were 0.3 off and the worst 1.2."}}, "run_times": {"this_property": ["Our DFT code, r²SCAN single point (18 atoms, 24 k-points): 15 s on 4 vCPUs (AMD EPYC).", "Our DFT code, HSE06 single point with band energies (18 atoms, 60 k-points, bands at 3 k-points): 4.1 min on 32 vCPUs (Intel Xeon).", "Our DFT code, r²SCAN single point with band energies (18 atoms, 81 k-points, bands at 4 k-points): 27 s on 4 vCPUs (AMD EPYC).", "Our DFT code, r²SCAN DFPT Γ-point phonons, permittivity and Born charges with their ground state (18 atoms, 81 k-points, further k-points of its own for the field's response): 2.9 min on 16 vCPUs (AMD EPYC).", "Our DFT code, r²SCAN DFPT Γ-point phonons with their ground state (18 atoms, 240 k-points): 4.5 min on 16 vCPUs (AMD EPYC).", "pydefect, finite-size charge corrections, 12 runs: 2 to 4 s each on 4 vCPUs, summing to 31 s.", "Its runs, timed or not, include those on the perfect crystal, and the semilocal search for the defect's structures."]}}